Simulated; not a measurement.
{"formula": "CdSe", "space_group": "P6_3mc", "property": "Raman spectrum", "method": {"name": "harmonic modes at Γ, from force constants by displacements in r²SCAN+rVV10, and Born charges and Raman tensors by perturbation theory in r²SCAN, with Placzek's formula for a powder's areas at 532 nm and 300 K, off resonance", "program": "The DFT code, with our own scripts for the modes, their symmetries and their areas", "known_error": "In our tests on 40 insulators, half of 110 measured Raman lines were met within 1.4%, and nine in ten within 7%."}, "notes": ["Strongest means of largest area. Widths aren't calculated, and a narrow line may stand taller.", "Stability away from Γ wasn't calculated."], "caution": "Some of these results are doubtful; see the notes after them.", "values": {"lines_allowed_by_symmetry": 4, "strongest_line_cm-1": null, "strongest_line_percent_of_area": null, "strongest_line_efficiency_1e-9_per_cm_per_sr": null, "total_efficiency_1e-9_per_cm_per_sr": null, "lines": [{"frequency_cm-1": 32, "symmetry": "E2", "area_percent_of_strongest": null, "kinetic_energy_and_motion": "Cd 65%, Se 35%"}, {"frequency_cm-1": 165, "symmetry": "A1", "area_percent_of_strongest": null, "kinetic_energy_and_motion": "Se 59%, Cd 41%; stretches Cd–Se"}, {"frequency_cm-1": 169, "symmetry": "E1", "area_percent_of_strongest": null, "kinetic_energy_and_motion": "Se 59%, Cd 41%; stretches Cd–Se"}, {"frequency_cm-1": 173, "symmetry": "E2", "area_percent_of_strongest": null, "kinetic_energy_and_motion": "Se 65%, Cd 35%; stretches Cd–Se"}], "optical_modes_by_where_symmetry_allows_them": {"Raman": "2E2", "Raman and infrared": "A1 + E1", "neither Raman nor infrared": "2B1"}, "mean_electronic_permittivity": 6.36}, "measured": ["Measured: electronic permittivity 6.", "Measured: electronic permittivity 6.1 (wurtzite, directional average).", "Measured: electronic permittivity 6.2."], "structure": {"cell": {"a": 4.317, "c": 7.041}, "sites": [["Cd", "2b", "1/3", "2/3", 0], ["Se", "2b", "1/3", "2/3", 0.3759]], "relaxed_in": "r²SCAN+rVV10", "starting_structure": "a measured one from the Crystallography Open Database"}, "ground_state": {"method": "r²SCAN+rVV10", "program": "dft", "energy_above_hull_meV_per_atom": 0, "magnetic_order": "none"}, "notes_on_the_results": {"notes": ["The program's own bound on the numerical error of the Raman tensors, in r²SCAN, stayed over a quarter of their largest entry on the meshes that were tried. That happens where the bands are light and the gap is narrow, and here the gap on the k-mesh is about 1.1 eV. So the lines' areas are unsettled, and nothing that rests on them counts as a value.", "Its lines under 50 cm⁻¹ aren't counted among the strongest, in the shares or in the efficiencies. They lie close to the laser's own line, and their areas go nearly as the inverse square of an unsure frequency. As calculated, and in percent of the strongest line above 50 cm⁻¹, the area is 60 at 32 cm⁻¹.", "By the unsettled areas, the line of largest area above 50 cm⁻¹, at 173 cm⁻¹ and of symmetry E2, has an efficiency of 46.2 × 10⁻⁹ per cm and steradian, and 37% of the area of all the transverse lines above 50 cm⁻¹. Together, they have 123 in the same unit.", "The line at 165 cm⁻¹ is 93% as strong as the strongest, so a small error could make them change places.", "The Raman tensors hadn't settled with the k-points and the real-space grids. The DFT code bounds their error by 33% of the largest entry, and a strength goes as their square.", "With a least direct gap of only 1.09 eV in r²SCAN+rVV10, the Raman strengths are rough, and in our test a gap of 1.2 eV gave ZnO the wrong strongest line. They grow fast as a gap narrows, so any error in the gap shows in them, and a laser of 2.33 eV that is near the real gap, or above it, gives other strengths, by resonance.", "Polar modes are given at their transverse frequencies, with only the Raman area that is scattered near those. Their longitudinal and oblique waves scatter at other frequencies, up to 207 cm⁻¹, and are left out of the lines, the total and the shares.", "The remaining notes are on the crystal's structure and ground state.", "At its size, the gap in r²SCAN+rVV10 is typically 20 to 40% too narrow, by our tests, and can be under half the real one."]}, "run_times": {"this_property": ["r²SCAN+rVV10 finite-difference Γ-point phonons with their ground state (4 atoms, 245 k-points): 2.6 min on 16 vCPUs (Intel Xeon).", "r²SCAN DFPT permittivity and Born charges with their ground state (4 atoms, 245 k-points, 1,568-point k-mesh for the field's response in a reduced basis): 3.5 min on 4 vCPUs (Intel Xeon).", "r²SCAN DFPT Raman tensors and χ⁽²⁾ with their ground state, 3 runs (4 atoms): from 4.3 min (144 k-points, 600-point k-mesh for the field's response in a reduced basis) to 12 min (600 k-points, 1,568-point k-mesh for the field's response in a reduced basis) on 16 vCPUs (Intel Xeon), summing to 28 min.", "Together these used 8.4 vCPU-hours."]}}